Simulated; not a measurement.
{"formula": "La2Pd3Zn5", "space_group": "Ibam", "property": "electric field gradients and quadrupole couplings", "method": {"name": "r²SCAN", "program": "our DFT code", "known_error": "In our tests on 74 crystals, 83 quadrupole couplings of various elements lay typically 10% from the measured ones, and within 25% four times in five, though small ones can be far off."}, "notes": ["The gradients are for atoms at rest. Vzz is the tensor's principal value of largest size. A coupling is the size of eQVzz/h, for the isotope's tabulated quadrupole moment Q (Stone, IAEA, INDC(NDS)-0833, 2021). A site's number counts its element's sites in the structure's order."], "caution": "Some of these results are doubtful; see the notes after them.", "structure": {"cell": {"a": 10.512, "b": 12.106, "c": 6.072}, "sites": [["La", "8j", 0.2285, 0.1253, 0], ["Pd", "4a", 0, 0, 0.25], ["Pd", "8j", 0.1532, 0.3882, 0], ["Zn", "4b", 0.5, 0, 0.25], ["Zn", "8g", 0, 0.2804, 0.25], ["Zn", "8j", 0.1079, 0.8592, 0]], "relaxed_in": "r²SCAN", "starting_structure": "a calculated one from the Alexandria database"}, "values": {"sites": {"La": {"Vzz_1e21_V_per_m2": 3.6, "asymmetry": 0.55, "Vzz_axis": "at 44° to its shortest bond (to Pd)", "isotope": "139La", "quadrupole_coupling_size_MHz": 17.9, "highest_NQR_line_MHz": 3.72}, "Pd1": {"Vzz_1e21_V_per_m2": 11.3, "asymmetry": 0.41, "isotope": "105Pd", "quadrupole_coupling_size_MHz": 181, "highest_NQR_line_MHz": 52.6}, "Pd2": {"Vzz_1e21_V_per_m2": 6.69, "asymmetry": 0.53, "isotope": "105Pd", "quadrupole_coupling_size_MHz": 107, "highest_NQR_line_MHz": 30.5}, "Zn1": {"Vzz_1e21_V_per_m2": -1.93, "asymmetry": 0.92, "isotope": "67Zn", "quadrupole_coupling_size_MHz": 5.71, "highest_NQR_line_MHz": 1.53}, "Zn2": {"Vzz_1e21_V_per_m2": -1.18, "asymmetry": 0.38, "isotope": "67Zn", "quadrupole_coupling_size_MHz": 3.48, "highest_NQR_line_MHz": 1.02}, "Zn3": {"Vzz_1e21_V_per_m2": -2.53, "asymmetry": 0.97, "isotope": "67Zn", "quadrupole_coupling_size_MHz": 7.46, "highest_NQR_line_MHz": 1.98}}}, "ground_state": {"method": "r²SCAN", "program": "our DFT code", "energy_above_hull_meV_per_atom": 32, "magnetic_order": "none"}, "notes_on_the_results": {"notes": ["The gradient at Pd1 and Pd2 is what is left of large parts that cancel. In our repeats of gradients over 0.3 × 10²¹ V/m² that passed our other checks, our DFT code's and VASP's sizes differed by over a quarter at 3 of 36 sites of Pd and 12 of 55 of Pt.", "At Pd1, Pd2, Zn1, Zn2 and Zn3, a coarser mesh of k-points may change the gradient by up to a quarter, or by 0.04 × 10²¹ V/m² where it is small.", "Where the asymmetry is near 1, Vzz's sign and axis say little."]}, "run_times": {"this_property": ["Our DFT code, r²SCAN single point with electric field gradients, 2 runs (20 atoms): 37 s (256 k-points) and 63 s (540 k-points) on 16 vCPUs (Intel Xeon)."]}}